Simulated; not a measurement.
{"formula": "C18H14O2", "space_group": "P-1", "property": "Bader charges", "method": {"name": "r²SCAN+rVV10, with Bader's analysis of the density", "program": "our DFT code", "known_error": "In our tests on over 100 crystals, our DFT code's and VASP's mean charges of an element differed by 0.01 e in the median, and by about 0.3 e at most, in perchlorates, where our DFT code's match a calculation with all the electrons."}, "notes": ["Sites are numbered by element in the order of the structure's list, and are given only where an element's atoms differ by 0.05 e or more.", "A Bader charge is not an oxidation state: in a salt it's usually smaller, and in an alloy it also counts how the atoms share the space.", "Our own script averages the atoms' charges, and gives any maximum of the density on a bond between two like atoms of a non-metal or metalloid to those atoms.", "The remaining notes are on the crystal's structure and ground state.", "In a crystal of molecules, the gap in r²SCAN+rVV10 was typically 35 to 45% narrower than by G₀W₀ in our tests."], "structure": {"cell": {"a": 7.596, "b": 8.447, "c": 11.092, "alpha": 79.96, "beta": 71.53, "gamma": 64.39}, "sites": [["C", "2i", 0.0092, 0.214, 0.4256], ["C", "2i", 0.0559, 0.6374, 0.6538], ["C", "2i", 0.0477, 0.4702, 0.3123], ["C", "2i", 0.1712, 0.1763, 0.4734], ["C", "2i", 0.2149, 0.4353, 0.3574], ["C", "2i", 0.2256, 0.2653, 0.9466], ["C", "2i", 0.2468, 0.0866, 0.9257], ["C", "2i", 0.2569, 0.9564, 0.0269], ["C", "2i", 0.2577, 0.045, 0.8079], ["C", "2i", 0.2615, 0.9838, 0.148], ["C", "2i", 0.2716, 0.289, 0.4436], ["C", "2i", 0.2717, 0.7884, 0.0051], ["C", "2i", 0.2713, 0.88, 0.7869], ["C", "2i", 0.2835, 0.8526, 0.2412], ["C", "2i", 0.2771, 0.7539, 0.8835], ["C", "2i", 0.2832, 0.6589, 0.1051], ["C", "2i", 0.29, 0.689, 0.2215], ["C", "2i", 0.3226, 0.5504, 0.3244], ["H", "2i", -0.0028, 0.5875, 0.2527], ["H", "2i", 0.071, 0.8717, 0.5482], ["H", "2i", 0.0787, 0.3363, 0.0128], ["H", "2i", 0.1891, 0.6043, 0.6854], ["H", "2i", 0.2217, 0.0627, 0.5364], ["H", "2i", 0.2385, 0.3422, 0.8568], ["H", "2i", 0.2526, 0.1091, 0.1666], ["H", "2i", 0.259, 0.1409, 0.7289], ["H", "2i", 0.2792, 0.8525, 0.6931], ["H", "2i", 0.2979, 0.8719, 0.3311], ["H", "2i", 0.2884, 0.626, 0.8683], ["H", "2i", 0.2954, 0.5319, 0.0869], ["H", "2i", 0.343, 0.2575, 0.9872], ["H", "2i", 0.4551, 0.3581, 0.4769], ["O", "2i", 0.417, 0.2555, 0.4993], ["O", "2i", 0.445, 0.5353, 0.3828]], "relaxed_in": "r²SCAN+rVV10", "starting_structure": "a measured one from the Crystallography Open Database"}, "values": {"mean_charges_e": {"C": 0.06, "H": 0.09, "O": -1.2}, "charges_of_unlike_sites_e": {"C1": -0.04, "C2": -0.01, "C3": -0.05, "C4": -0.02, "C5": -0.02, "C6": -0.02, "C7": 0.0, "C8": -0.01, "C9": -0.03, "C10": -0.03, "C11": 0.61, "C12": -0.01, "C13": -0.03, "C14": -0.03, "C15": -0.04, "C16": -0.04, "C17": -0.04, "C18": 0.93, "H1": 0.06, "H2": 0.04, "H3": 0.02, "H4": 0.07, "H5": 0.06, "H6": 0.02, "H7": 0.06, "H8": 0.06, "H9": 0.05, "H10": 0.07, "H11": 0.04, "H12": 0.06, "H13": 0.03, "H14": 0.65}, "mean_basin_volumes_Å3": {"C": 10.2, "H": 6.1, "O": 16.7}}, "ground_state": {"method": "r²SCAN+rVV10", "program": "our DFT code", "energy_above_hull_meV_per_atom": 164, "magnetic_order": "none"}, "notes_on_the_results": {"notes": ["The remaining notes are on the crystal's structure and ground state.", "Its volume ends 7% smaller than in the measured structure from which it began. The calculation leaves out thermal and zero-point expansion."]}, "run_times": {"this_property": ["Our DFT code, r²SCAN+rVV10 single point with Bader charges (68 atoms, 75 k-points): 62 s on 16 vCPUs (Intel Xeon)."]}}